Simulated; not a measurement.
{"property": "capture of carriers at a defect's level", "host": "Hf₀.₅Zr₀.₅O₂ in hafnia's polar orthorhombic form, with Hf and Zr in alternate (001) planes", "formula": "HfZrO4", "space_group": "Pc", "defect": "Sr on a site of Hf", "symbol": "Sr_Hf", "level": "(0/-1)", "series": ["Capture at the levels of Sr_Hf in Hf₀.₅Zr₀.₅O₂ in hafnia's polar orthorhombic form, with Hf and Zr in alternate (001) planes", "Capture at the (0/-1) level of Sr_Hf in Hf₀.₅Zr₀.₅O₂ in hafnia's polar orthorhombic form, with Hf and Zr in alternate (001) planes, alone and with a neighbouring defect", "Capture at the (0/-1) level of defects on a site of Hf in Hf₀.₅Zr₀.₅O₂ in hafnia's polar orthorhombic form, with Hf and Zr in alternate (001) planes", "Capture at the (0/-1) level of Sr on a cation's site, in several hosts"], "method": "Every value is calculated by DFT, and not measured, in our plane-wave PAW DFT code. Each is under its method's name: the screened hybrid HSE06; DD-r²SCAN, which is r²SCAN with a share of 1/ε∞ = 0.205 of unscreened exact exchange; the middle-range hybrid HISS; or plain r²SCAN, whose gap is too narrow. The cell has 144 sites, on r²SCAN's lattice, with one mean-value k-point and smooth cutoffs centred on 510 eV (HSE06 and HISS) and 540 eV (DD-r²SCAN and r²SCAN). Each charge's start came from a search of many sites, shapes and spins in r²SCAN and HSE06, on an earlier build. HSE06 relaxed those starts. To find two states that a downhill path joins, one charge's structure is then given the other charge and relaxed. Each method relaxed both states at those spins, and followed each along the line through the minima, with closed shells kept unpolarised. Lower electronic states were searched for at both minima's structures, and not at the other points. The points take a looser SCF tolerance than the default, which moved a test's energy by under 0.2 meV. Where the carrier leaves its orbital on the defect, the difference of the two curves is extended as a straight line. Levels have Kumagai and Oba's correction (Phys. Rev. B 89, 195205), and count from that method's own band edges. The ions beyond the cell are added, as a second vibration that a point charge displaces, to the relaxation energies, Huang–Rhys factors, light, barriers and cross-sections. Cross-sections follow Alkauskas, Yan and Van de Walle (Phys. Rev. B 90, 075202), on each method's anharmonic curves. All take HSE06's electron–phonon coupling with the bands within 26 meV of the edge, uncorrected for the cell's charge, and a point charge's Sommerfeld factor at HSE06's harmonic mean mass. That analysis is by our own code. There is no spin–orbit coupling, dispersion term, vibrational entropy or narrowing of the gap by vibrations.", "lab_check": {"result": "This kind missed most of the marks that were set before it was compared with measurements. Only its levels passed. The figures are HSE06's, mostly for Si, Ge and GaN, and no gate oxide or silicon nitride was checked.", "levels": "Passed in HSE06 and DD-r²SCAN, and missed in the other two. 55 of 57 were found, and missed by 0.13 eV on average (10% of the gap), and by up to 0.67. DD-r²SCAN's missed by 0.13, HISS's by 0.18 and r²SCAN's by 0.28. Differences within a host missed by 0.14 eV, which is 90% of their mean size, though those over 0.2 eV had the right sign in 93% of pairs. The only three in oxides (Ga₂O₃ and ZnO) were all about 0.4 eV too shallow (34 to 71% of their depth). HSE06's gaps of GaN and AlN are 8% too narrow, and the other hybrids' 5 to 16% too wide. Oxides' gaps may be further off.", "relaxation_energies": "Missed. 20 were too large by 0.17 eV on average (53% of the measured mean), as an offset and not a factor, and the other hybrids' were larger still. In GaN about 0.07 eV of that comes from how the measured ones are defined. Changes within a host were good to 28%, and those over 0.1 eV had the right sign in 96% of pairs. Ten phonon energies were 37% too low, largely as they leave out the ions beyond the cell.", "light": "Missed. All 16 energies were too low, by 0.45 eV on average (17%; DD-r²SCAN's missed by 12% and HISS's by 11%) and by up to 1.3 in ZnO, though changes over 0.2 eV within a host all had the right sign. Ten widths in GaN were within 11% on average, but their order was unreliable.", "cross_sections": "Missed badly. 30 of 44 got a value. The 16 that release under three times their relaxation energy were off by a median factor of 10, and by up to 10⁵. The other 14 were off by a median factor of about 6,000, and by up to 10¹⁰ or more, nearly all too low, as were all 7 at attractive centres.", "barriers": "Missed. The cross-sections' own had a value for only 11, which missed by 0.02 eV on average, or as much as their size. Of the 16 classical barriers on the curves, 8 were under 0.1 eV, and the rest were 0.12 to 2.3 eV. So a high barrier or a small cross-section here doesn't show that the real capture is slow."}, "known_error": "A random sample, of 69 levels of 25 defects, was repeated in HSE06 in a cell about twice as large, at one k-point. In gaps over 2 eV the levels moved by 0.3% of the gap on average, the relaxation energies by 1.5% of their mean and the barriers by 5% of theirs. In narrower gaps those were 1.3%, 7% and 27%, the last mostly in a few cases. Cross-sections typically moved under twofold, but at worst by over 10⁵ (in Ge). By the later, fuller set of those repeats, about one in nine distances between the minima, and one in seven Huang–Rhys factors, moved by 10% or more. Searching 26 crossings in all coordinates changed their barriers by about 20% of their mean, and lowered 5 by over 0.1 eV. In a small cell, VASP's HSE06 repeated 172 sums of the two relaxation energies to 0.3% of their mean in the wider gaps, and to 0.5% in the narrower. In one more it ended in another electronic state, and was 55% higher. A barrier that rests on an extended curve is rough. Searching 61 defects again, with three times the random moves, found a lower state at 7 of their 183 stable charges (4%).", "definitions": "Q is the mass-weighted distance along the straight line from the higher charge's minimum (x = 0) to the lower's (x = 1). A charge's relaxation energy is its energy at the other's structure above its own minimum. Its phonon energy is from the cell's curvature along Q about that minimum, and its Huang–Rhys factor counts the phonons in its relaxation. A barrier on the curves is the least classical energy at which the two states meet, with the carrier at its band's edge. Tunnelling or a crossing off the line can make a real activation energy far lower, and a repulsive centre's field adds to it. Marcus's is (released − λ)²/4λ, for the mean relaxation energy λ, where the two are within twofold. A capture is inverted if it releases more than the final charge's relaxation energy. Light's energies are vertical ones, between the level and that band's edge. They're given where they lie in the gap and both charges keep the carrier on the defect, and don't show that it glows. A width is at half height, for a Gaussian. It takes one vibration along the line for all those in the cell, and so is narrower than they would give wherever soft and stiff ones both take part. A cross-section is for direct capture by many phonons alone, into one final structure, and is the coefficient over √(3kT/m), with the density-of-states mass. It leaves out capture through excited or hydrogen-like states, other vibrations, Auger capture and light, so a real one can be far larger. The carrier is taken to be in its band, though many oxides trap holes by themselves. A host's atom between the sites, with an empty site beside it, has sometimes just swung aside by about 1 Å, with its bonds whole. A small v is a vacancy.", "notes_with_values_in_HSE06_unless_they_name_another_method": ["In this host HSE06 traps a hole with no defect, about 0.35 eV from its band's edge. So a defect binds one only by as much as its level is deeper than that.", "Some of these results are doubtful; see the notes after them."], "band_gap_eV": {"HSE06": 5.62, "DD-r²SCAN": 6.33, "HISS": 6.49, "r²SCAN": 4.47}, "level_above_valence_band_eV": {"HSE06": 1.38, "DD-r²SCAN": 1.54, "HISS": 1.94, "r²SCAN": 0.34}, "distance_between_the_minima_u½Å": {"HSE06": 6.85, "DD-r²SCAN": 6.56, "HISS": 6.95, "r²SCAN": 6.5}, "longest_move_of_an_atom_Å": {"HSE06": 0.48, "DD-r²SCAN": 0.44, "HISS": 0.52, "r²SCAN": 0.4}, "part_of_each_relaxation_energy_from_ions_beyond_the_cell_eV": 0.29, "states": [{"charge": 0, "net_spin_μB": 0, "structure_in_HSE06": "One Sr lies on a 7-fold site of Hf, with 8 O at 2.33 to 2.88 Å. Of the host's other atoms, these have drawn together: O–O from 2.54 to 1.45 Å and Hf–O from 3.28 to 2.33 Å.", "relaxation_energy_eV": {"HSE06": 2.24, "DD-r²SCAN": 2.3, "HISS": 2.98, "r²SCAN": 1.07}, "phonon_energy_meV": {"HSE06": 34, "DD-r²SCAN": 35, "HISS": 36, "r²SCAN": 33}, "Huang_Rhys_factor": {"HSE06": 61.0, "DD-r²SCAN": 61.0, "HISS": 78.0, "r²SCAN": 27.0}}, {"charge": -1, "net_spin_μB": 1, "structure_in_HSE06": "One Sr lies on a 7-fold site of Hf, with 8 O at 2.32 to 3.06 Å.", "relaxation_is_a_rough_one_from_an_extended_curve_in": "HSE06, DD-r²SCAN, HISS and r²SCAN", "relaxation_energy_eV": {"HSE06": 4.34, "DD-r²SCAN": 4.38, "HISS": 4.85, "r²SCAN": 3.9}, "phonon_energy_meV": {"HSE06": 24, "DD-r²SCAN": 25, "HISS": 24, "r²SCAN": 22}, "Huang_Rhys_factor": {"HSE06": 170.0, "DD-r²SCAN": 170.0, "HISS": 190.0, "r²SCAN": 170.0}}], "electron_capture": {"reaction": "Sr_Hf(0) + e⁻ → Sr_Hf(-1)", "centre": "neutral", "energy_released_eV": {"HSE06": 4.24, "DD-r²SCAN": 4.79, "HISS": 4.56, "r²SCAN": 4.12}, "barrier_rests_on_an_extended_curve_in": "HSE06, DD-r²SCAN, HISS and r²SCAN", "barrier_on_the_curves_eV": {"HSE06": 0.0, "DD-r²SCAN": "0.0 to 0.2, by where the extension begins", "HISS": 0.01, "r²SCAN": "0.0 to 0.4, by where the extension begins"}, "Marcus's_barrier_eV": {"HSE06": 0.07, "DD-r²SCAN": 0.16, "HISS": 0.03}, "no_cross_section": "No usable electron–phonon coupling was obtained."}, "hole_capture": {"reaction": "Sr_Hf(-1) + h⁺ → Sr_Hf(0)", "centre": "attractive", "energy_released_eV": {"HSE06": 1.38, "DD-r²SCAN": 1.54, "HISS": 1.94, "r²SCAN": 0.34}, "Marcus's_barrier_eV": {"HSE06": 0.28, "DD-r²SCAN": 0.24, "HISS": 0.25}, "no_cross_section": "No usable electron–phonon coupling was obtained."}, "agreement_between_methods": {"the_level_lies": {"in the gap's lower half": "HSE06, DD-r²SCAN, HISS and r²SCAN"}, "the_lower_barrier_on_the_curves_is": {"the electron's": "HSE06 and HISS"}, "the_electron's_capture_is": {"not inverted": "HSE06 and HISS", "inverted": "DD-r²SCAN and r²SCAN"}, "the_hole's_capture_is": {"not inverted": "HSE06, DD-r²SCAN, HISS and r²SCAN"}, "range_of_λ_among_the_hybrids_as_percent_of_its_mean": 18}, "atoms_in_HSE06": {"orbital_that_takes_the_carrier": "By Löwdin's projections at x = 0.5 and one k-point, which can make like atoms differ, it has 44% on O7 (mostly p) and 41% on O8 (mostly p), and 9% on the half of the atoms that is furthest from the defect.", "bonds_and_near_distances_that_change_most_Å_from_0_to_-1": ["Hf1–O9 2.327 → 3.108", "O7–O8 1.452 → 2.081", "Hf1–O8 2.583 → 2.201", "O7–Sr1 2.664 → 2.336", "Zr1–O8 2.378 → 2.185", "Hf2–O7 2.956 → 3.143"], "columns": "atom | place at x = 0, in Å from the defect's middle | move to x = 1, in Å | moments at x = 0 and 1, in μB | Bader charges likewise", "nearest_atoms": ["Sr1 | 0.00 0.00 0.00 | 0.06 -0.11 0.02 | 0.00 0.04 | 1.62 1.60", "O1 | -1.37 -1.32 1.35 | -0.01 0.00 0.02 | 0.00 0.00 | -1.36 -1.37", "O2 | 1.97 0.94 -0.89 | 0.04 -0.03 0.01 | 0.00 0.00 | -1.37 -1.36", "O3 | 0.77 0.86 2.12 | -0.03 -0.04 0.03 | 0.00 0.00 | -1.34 -1.34", "O4 | -1.54 -1.32 -1.37 | -0.01 -0.01 0.02 | 0.00 0.00 | -1.38 -1.38", "O5 | 1.32 -1.67 -1.34 | 0.02 -0.04 -0.01 | 0.00 0.00 | -1.38 -1.39", "O6 | 1.43 -1.61 1.34 | 0.02 -0.03 0.02 | 0.00 0.01 | -1.37 -1.37", "O7 | -1.07 2.29 -0.83 | 0.29 -0.37 0.06 | 0.00 0.56 | -0.75 -1.00", "Hf1 | -2.87 2.29 0.33 | 0.27 0.21 -0.26 | 0.00 0.00 | 2.75 2.77", "O8 | -1.31 3.67 -1.21 | -0.12 0.17 -0.03 | 0.00 0.33 | -0.77 -1.18", "O9 | -4.37 1.01 1.56 | -0.19 -0.20 0.22 | 0.00 0.00 | -1.41 -1.38", "Hf2 | 0.20 4.82 0.05 | -0.03 0.00 -0.04 | 0.00 0.00 | 2.78 2.78", "Zr1 | -2.88 4.87 -2.54 | 0.03 0.00 -0.01 | 0.00 0.02 | 2.73 2.73"]}, "curves_in_HSE06": {"columns": "x | Q in u½Å | the cell's energy in eV above its own minimum, of Sr_Hf(0) | of Sr_Hf(-1). Brackets mark a point that the curve leaves out, as one charge's electrons are changing their state there or before it, and a dash one that wasn't obtained.", "points": ["-0.50 | -3.41 | 2.653 | –", "-0.39 | -2.68 | 1.444 | –", "-0.28 | -1.89 | 0.629 | –", "-0.18 | -1.25 | 0.250 | (4.531)", "0.00 | 0.00 | 0.000 | (3.968)", "0.25 | 1.71 | 0.299 | 2.201", "0.50 | 3.43 | 0.927 | 0.907", "0.75 | 5.14 | 1.556 | 0.213", "1.00 | 6.85 | 1.955 | 0.000", "1.20 | 8.23 | (2.160) | 0.126", "1.44 | 9.87 | (2.458) | 0.581", "1.69 | 11.61 | – | 1.414", "1.93 | 13.25 | – | 2.703"]}, "host_crystal": {"primitive_cell_Å": ["0.0000 5.0511 0.0000", "-0.0077 0.0000 5.0781", "5.2654 0.0000 -0.0080"], "supercell_matrix": [[-2, 1, -1], [1, -2, -1], [-1, -2, 1]], "nearest_image_Å": 12.5, "means_over_directions_in_r²SCAN": {"optical_permittivity": 4.88, "static_permittivity": 23.6, "mean_longitudinal_optical_phonon_meV": 83}, "masses_of_one_band_and_valley_in_HSE06": {"electron": {"density_of_states": 1.8, "harmonic_mean": 1.8}, "hole": {"density_of_states": 2.5, "harmonic_mean": 1.7}}}, "notes_on_the_results": {"notes_with_values_in_HSE06_unless_they_name_another_method": ["At the other charge's structure Sr_Hf(0) has a lower electronic state than the one whose values are given: by 0.65 eV in HSE06 (net spin 2 μB), 0.80 eV in DD-r²SCAN (net spin 2 μB), 0.97 eV in HISS (net spin 2 μB) and 0.41 eV in r²SCAN (net spin 2 μB).", "Sr_Hf(-1) is never the lowest charge (a negative U), by at least 0.18 eV: 0 and -2 are equal at 1.20 eV from the valence band's edge.", "In r²SCAN the relaxation energy of Sr_Hf(0) is from a calculated point that the curves leave out, where the carrier has partly spread. The extended curve passes above it, at 1.32 eV, since the spreading lowers that point and the extension can overshoot."]}, "run_times": ["HSE06 relaxation and search for lower electronic states in our DFT code, 3 runs (144 atoms): 28 to 53 s each on one H100.", "HSE06 in our DFT code: both charges' relaxations, the points of both curves, and the searches for lower electronic states (144 atoms): 272 s on one H100.", "HSE06 relaxation of the perfect supercell, and band edges in the primitive cell, in our DFT code (144 atoms): 24 s on one H200.", "DD-r²SCAN in our DFT code: both charges' relaxations, the points of both curves, and the searches for lower electronic states (144 atoms): 368 s on one H100.", "DD-r²SCAN relaxation of the perfect supercell, and band edges in the primitive cell, in our DFT code (144 atoms): 24 s on one H200.", "HISS in our DFT code: both charges' relaxations, the points of both curves, and the searches for lower electronic states (144 atoms): 389 s on one H100.", "HISS relaxation of the perfect supercell, and band edges in the primitive cell, in our DFT code (144 atoms): 34 s on one H200.", "r²SCAN in our DFT code: both charges' relaxations, the points of both curves, and the searches for lower electronic states (144 atoms): 1,165 s on 32 vCPUs (AMD EPYC 9755).", "r²SCAN relaxation of the perfect supercell, and band edges in the primitive cell, in our DFT code (144 atoms): 17 s on 32 vCPUs (AMD EPYC)."]}